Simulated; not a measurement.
{"formula": "Mg3Zn8Ga", "space_group": "R3m", "property": "optical response and colour of a metal", "method": {"name": "r²SCAN", "program": "dft", "known_error": "In our tests on 21 metals, its reflectance near 633 nm missed the measured one by 4 percentage points in the median, but by 19 to 28 in copper, TiN and AuAl₂, and in an earlier test by 38 in VN."}, "notes": ["The spectrum is that of independent particles, without local fields or spin–orbit coupling. The free electrons' damping isn't calculated, but taken as 0.1 eV. The transitions between bands are smeared by 0.1 eV, and their lifetimes, which would smooth peaks and dips, are left out.", "A reflectance is a flat surface's at normal incidence, and the colour is that of its mirror reflection in daylight. They and ε are means over polarisations. The film is free-standing and has that mean ε, and the sunlight is AM1.5G. The sphere is far smaller than the wavelength, and a value for a range is a mean over photon energy.", "The lowest plasmon is taken as the first energy at which ε₁ rises through zero with an ε₂ under 2, or under 5 if that zero is sharp. The strongest peak of energy loss can lie far higher. Over 8 eV ε₁ often grazes zero, so the plasmon can be many eV wide, and another zero could have counted. Its energy hasn't been tested against measurement."], "structure": {"cell": {"a": 5.157, "c": 25.104}, "sites": [["Mg", "3a", 0, 0, 0], ["Mg", "3a", 0, 0, 0.1253], ["Mg", "3a", 0, 0, 0.5029], ["Zn", "3a", 0, 0, 0.3136], ["Zn", "3a", 0, 0, 0.8138], ["Zn", "9b", 0.1658, 0.8342, 0.3973], ["Zn", "9b", 0.1668, 0.8332, 0.8967], ["Ga", "3a", 0, 0, 0.6274]], "relaxed_in": "r²SCAN", "starting_structure": "a calculated one from the Alexandria database"}, "values": {"unscreened_plasma_energy_of_free_electrons_eV": 5.94, "polarisation_of_plasmon_and_onset": "none, as they are those of the mean ε", "lowest_plasmon_eV": 12.2, "interband_onset_eV": null, "reflectance_percent": {"450 nm": 84, "550 nm": 83, "633 nm": 82, "650 nm": 82}, "permittivity_at_633_nm": {"ε1": -36, "ε2": 30}, "interband_ε2": {"0.5 eV": 185, "0.75 eV": 140, "1 eV": 94, "1.25 eV": 75, "1.5 eV": 52, "2 eV": 28, "3 eV": 8.7, "5 eV": 1.6}, "plasmonic_quality_−ε1/ε2_at_633_nm": 1.2, "colour_CIELAB": {"L*": 93, "a*": 0, "b*": -1, "C*": 1}, "sunlight_absorbed_by_an_opaque_piece_percent": 17, "daylight_through_a_10_nm_film_percent": 11, "width_of_hyperbolic_range_eV": 0.0, "absorption_of_a_small_sphere_in_water_um2_per_um3": {"400 to 700 nm": 5.3, "700 to 1350 nm": 1.5}, "mean_interband_ε2_from_800_to_2500_nm": 105}, "ground_state": {"method": "r²SCAN", "program": "dft", "energy_above_hull_meV_per_atom": 50, "magnetic_order": "none"}, "notes_on_the_results": {"notes": ["The free electrons' plasma energy is 5.94 eV (5.9 across c and 6.0 along c). With the transitions between bands, the lowest plasmon lies at 12.20 eV, where the mean ε₁ rises through zero and ε₂, with the free electrons' part, is 0.51.", "The mean ε₂ of the transitions between bands is already over 1 at 0.3 eV, the lowest energy that is looked at, so no onset is given. A clear window, in which it stays under 1 just above the plasmon, is looked for only where the plasmon lies under 5 eV.", "At 633 nm, depending on the polarisation, it reflects 83% across c and 81% along c, a contrast of 3 points by the unrounded values.", "The absorption of a small sphere of it in water has no strong, clear peak between 0.5 and 5 eV, but rises to 75 μm² per μm³ by 5 eV. The sphere's plasmon needs ε₁ near −3.5 and a small ε₂."]}, "run_times": {"this_property": ["r²SCAN single point with independent-particle optics (12 atoms, 338 k-points, 169-point k-mesh for the optics, 131 bands, k·p interpolation between the k-points): 1.8 min on 4 vCPUs (AMD EPYC)."]}}